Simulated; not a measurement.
{"formula": "SrMn2(PO4)2", "space_group": "P-1", "property": "surface energy and band edges", "of": {"face": "(0 1 0)", "termination": "O, with O (out of PO) at 0.66 Å, P (out of PO) at 1.14 Å, O at 1.39 Å and SrMnO2 at 1.88 Å beneath it as cut"}, "method": {"name": "r²SCAN+U (U = 1.7 eV on Mn) on a slab", "program": "dft"}, "notes": ["The cut isn't flat, but goes round some atoms.", "The cut breaks 10.0 Sr–O (2.38 to 2.78 Å) and 7.5 Mn–O (2.15 to 2.21 Å) bonds per nm², for the two new faces together.", "With a U, the d or f electrons at a face may have several states, and no other was sought.", "The slab is bare and stoichiometric. A learned potential (PET-OMat) chose its cut and starting positions, from which r²SCAN+U relaxed it, with its middle held.", "The remaining notes are on the crystal's structure and ground state.", "In our tests on oxides of divalent Mn or Ni, the gap in r²SCAN with a U was mostly too narrow, by up to 1.8 eV.", "r²SCAN+U can choose the wrong magnetic order, or give one to a crystal that really has none."], "caution": "Some of these results are doubtful; see the notes after them.", "structure": {"cell": {"a": 8.863, "b": 9.179, "c": 9.051, "alpha": 69.04, "beta": 89.92, "gamma": 89.34}, "sites": [["Sr", "2i", 0.2405, 0.198, 0.3172], ["Sr", "2i", 0.2637, 0.6141, 0.8951], ["Mn", "2i", 0.1042, 0.7423, 0.483], ["Mn", "2i", 0.216, 0.9006, 0.1138], ["Mn", "2i", 0.2635, 0.383, 0.6225], ["Mn", "2i", 0.424, 0.0083, 0.7459], ["P", "2i", 0.074, 0.5315, 0.2721], ["P", "2i", 0.0802, 0.9529, 0.7318], ["P", "2i", 0.4269, 0.2186, 0.9656], ["P", "2i", 0.4383, 0.7466, 0.5502], ["O", "2i", 0.0655, 0.8087, 0.6823], ["O", "2i", 0.0763, 0.9632, 0.2981], ["O", "2i", 0.0931, 0.3985, 0.4397], ["O", "2i", 0.0949, 0.4389, 0.7641], ["O", "2i", 0.1165, 0.8931, 0.9084], ["O", "2i", 0.1533, 0.4749, 0.1529], ["O", "2i", 0.1502, 0.6795, 0.2805], ["O", "2i", 0.2018, 0.0629, 0.6314], ["O", "2i", 0.3116, 0.6234, 0.5903], ["O", "2i", 0.3278, 0.1064, 0.0988], ["O", "2i", 0.3809, 0.2073, 0.8057], ["O", "2i", 0.3907, 0.8852, 0.402], ["O", "2i", 0.4151, 0.383, 0.9633], ["O", "2i", 0.4077, 0.8426, 0.9938], ["O", "2i", 0.4089, 0.3229, 0.469], ["O", "2i", 0.4532, 0.7999, 0.6936]], "relaxed_in": "r²SCAN+U (U = 1.7 eV on Mn)", "starting_structure": "a calculated one from the Materials Project", "slab": {"atoms": 156, "thickness_A": 25.7, "surface_cell": {"a": 8.86, "b": 9.05, "gamma": 90.1}}}, "values": {"surface_energy_J_per_m2": null, "ionisation_energy_eV": null, "electron_affinity_eV": null}, "ground_state": {"method": "r²SCAN+U", "program": "dft", "energy_above_hull_meV_per_atom": 0, "magnetic_order": "ferrimagnetic"}, "notes_on_the_results": {"notes": ["More than 3.5 Å below the face, neighbouring atoms move 0.5 Å against each other as the slab relaxes, so it may no longer be a piece of this crystal. So its figures are unreliable, and none is given as a value.", "The remaining notes are on the crystal's structure and ground state.", "Its opposed Mn moments are equal, as in an antiferromagnet, and it counts as ferrimagnetic only because no symmetry relates their sites."], "on_the_method": {"known_error": "None applies, since it gives no value."}}, "run_times": {"this_property": ["The learned potential PET-OMat, first guess at the structure, which DFT may not use (52 atoms): 17 s on 4 vCPUs (AMD EPYC).", "The learned potential PET-OMat, screening and relaxations of candidate slabs, 6 runs: from 7 s (at most 96 atoms) to 35 min (at most 200 atoms, 13 faces) on 16 vCPUs (AMD EPYC), summing to 43 min.", "r²SCAN+U relaxation in a fixed cell, 7 runs (4 k-points, spin-polarised, cell with vacuum): from 1.9 min (104 atoms, 7 steps) to 6.9 min (156 atoms, 10 steps) on 16 vCPUs (AMD EPYC), summing to 21 min.", "r²SCAN+U single point, 13 runs (spin-polarised): from 28 s (52 atoms, 3×3×3 k-mesh) to 11 min (156 atoms, 9 k-points, cell with vacuum) on 16 vCPUs (AMD EPYC), summing to 40 min.", "r²SCAN+U single point (156 atoms, 36 k-points, spin-polarised, cell with vacuum): 17 min on 32 vCPUs (AMD EPYC).", "r²SCAN+U single point with band energies, 5 runs (spin-polarised): from 16 s (52 atoms, 8 k-points, bands at 1 k-point) to 11 min (156 atoms, 9 k-points, bands at 14 k-points, cell with vacuum) on 16 vCPUs (AMD EPYC), summing to 28 min.", "HSE06 single point with band energies (52 atoms, 8 k-points, bands at 1 k-point, spin-polarised): 65 s on 32 vCPUs (AMD EPYC).", "HSE06 single point (104 atoms, 4 k-points, spin-polarised, cell with vacuum): 6.6 min on 16 vCPUs (AMD EPYC).", "Together these used 47 vCPU-hours.", "These runs were for 4 cuts of its faces together."]}}